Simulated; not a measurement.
{"formula": "KMnP4O12", "space_group": "C2/m", "property": "refractive index and optical absorption", "method": {"name": "r²SCAN+U by independent particles, moved to HSE06's gap, without excitons, local fields, phonons or spin–orbit coupling", "program": "dft", "known_error": "We have no test on magnets, and in our tests on 54 other crystals with direct gaps over 1.2 eV, it missed the refractive index measured below the gap by 3% on average."}, "notes": ["In a magnet one shift for all transitions is crude, and those within an ion's own shell, which colour many such crystals, are missing.", "The onsets share the error of HSE06's gap. In our tests on 44 magnetic insulators of 3d metals, HSE06 missed the measured gap, mostly an edge of absorption, by 0.7 eV on average, and was usually too wide.", "The remaining notes are on the crystal's structure and ground state.", "In our tests on oxides, the gap in r²SCAN with a U missed measured ones by 0.5 eV on average, and was about as often too wide as too narrow.", "r²SCAN+U can choose the wrong magnetic order, or give one to a crystal that really has none."], "caution": "Some of these results are doubtful; see the notes after them.", "values": {"refractive_index_at_long_wavelengths": 1.56, "electronic_permittivity": 2.44, "refractive_index_at_589_nm": 1.58, "refractive_index_at_589_nm_by_polarisation": {"at 34° from c": 1.56, "along b": 1.56, "at 22° from a": 1.62}, "birefringence_at_long_wavelengths": 0.051, "birefringence_at_589_nm": 0.061, "abbe_number": 42, "onset_of_direct_absorption_at_1_per_μm_eV": 3.97, "onset_above_band_gap_eV": 0.35, "onset_of_direct_absorption_at_10_per_μm_eV": 5.53, "direct_absorption_at_589_nm_per_μm": 0, "efficiency_of_an_ideal_solar_cell_0.5_μm_thick_by_direct_absorption_percent": 0.1}, "structure": {"cell": {"a": 16.598, "b": 12.298, "c": 5.267, "beta": 101.58}, "sites": [["K", "4i", 0.0964, 0, 0.7293], ["Mn", "4e", 0.25, 0.25, 0], ["P", "8j", 0.0763, 0.2211, 0.1735], ["P", "8j", 0.1875, 0.3807, 0.4854], ["O", "4g", 0, 0.2843, 0], ["O", "4i", 0.3481, 0, 0.5778], ["O", "8j", 0.0499, 0.1224, 0.2896], ["O", "8j", 0.106, 0.3132, 0.3858], ["O", "8j", 0.14, 0.2075, 0.0058], ["O", "8j", 0.2093, 0.3714, 0.7757], ["O", "8j", 0.2476, 0.1447, 0.6639]], "relaxed_in": "r²SCAN+U (U = 1.7 eV on Mn)", "starting_structure": "a calculated one from the Materials Cloud three-dimensional crystals database, as copied in the data set Massive Atomic Diversity"}, "ground_state": {"method": "r²SCAN+U", "program": "dft", "energy_above_hull_meV_per_atom": 0, "magnetic_order": "antiferromagnetic"}, "notes_on_the_results": {"notes": ["Every transition is moved up by 1.65 eV, which makes the least direct gap 3.62 eV, as in HSE06. That is also its band gap.", "The transition across r²SCAN+U's least direct gap is forbidden or nearly so: its Kane energy 2|p|²/m is under 0.01 eV. No transition at that point up to 3.0 eV higher has a mean Kane energy of 1 eV.", "Direct absorption that is under 1 per μm, but can still matter in a thick piece, begins at the least direct gap of 3.62 eV.", "Some polarisation reaches 1 per μm at 3.65 eV, but from 3.67 to 3.95 eV none does, and only at 4.51 eV do they all. The first polarisation lies at 30° from a and the last at 31° from c, 79° apart. In between, the strongest absorption falls back to 0.00 per μm, at 3.83 eV.", "Up to 11 eV, the mean ε₂, smoothed, has peaks of 0.40 at 4.6 eV, 0.78 at 5.7 eV and 0.87 at 8.3 eV.", "A weaker band lies below the main absorption, and the onset at 1 per μm may be either's."]}, "run_times": {"this_property": ["HSE06 single point with band energies (72 atoms, 6 k-points, bands at 5 k-points, spin-polarised): 2.5 min on 32 vCPUs (AMD EPYC).", "r²SCAN+U single point with independent-particle optics, 2 runs (72 atoms, 45 k-points, spin-polarised): 3.6 min (1 k-point for the optics, 123 empty bands) and 2.4 h (241 empty bands) on 16 vCPUs (AMD EPYC).", "Together these used 40 vCPU-hours."]}}